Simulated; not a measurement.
{"defect": "N in place of O", "place": "2.1 Å from the electrode's outer plane at interface 1", "stack": "amorphous Ta₂O₅ between TiN(001) electrodes", "series": ["N in place of O, in a stack of amorphous Ta₂O₅ between TiN(001) electrodes, by its depth", "Impurities in place of O at interface 1, in a stack of amorphous Ta₂O₅ between TiN(001) electrodes, by the element", "N in place of O at the interface, for amorphous Ta₂O₅ between electrodes, by the electrode"], "model": "The clean cell has 270 atoms and an area of 116 Å², with sides of 10.8 and 10.8 Å. It repeats the electrode and the oxide with no vacuum, so it's a shorted capacitor with two interfaces, whose outer planes of metal are 18.3 Å apart. The electrode is 5 atomic planes of rock-salt TiN(001). It has r²SCAN's lattice. The oxide has its exact formula, with no further oxygen for the electrode. So thin a glass lies partly in layers along the electrodes. The learned potential PET-MAD melted the oxide and cooled it over 19 ps to its bulk's density, with springs that kept the electrode whole and the layers from mixing. r²SCAN took the lowest of 3 such stacks, tried 28 local disturbances on it (none of the last round lowered it by over 0.06 eV), and relaxed its atoms and period. It is one model, and a real interface has many structures. A barrier comes from a straight line through the oxide's inner potentials, extended towards the metal, though in a glass they can bend. ", "method": "Plane-wave PAW DFT, with waves that fade out about a cutoff of 510 eV and end at 561, a shifted 2×2×1 k-mesh and 0.2 eV of Gaussian smearing, extrapolated to none. The meta-GGA r²SCAN relaxed all the atoms. The screened hybrid HSE06, the meta-GGA LAK and the GGA PBEsol are single points on its structures. Each functional's last run had a search for lower electronic states, and a free spin unless a note says otherwise. A hybrid gives the oxide the widest gap of these, and is the least suited to the metal. The learned potential PET-MAD relaxed 14 starts at this site. r²SCAN relaxed 2 of the resulting forms. Before r²SCAN's lowest form was chosen, another learned potential relaxed 64 distortions of the best so far, and r²SCAN relaxed 2 of the new forms that it gave. The lattice is the clean stack's. Every formation energy includes r²SCAN's step to a 4×4×1 mesh, which is +0.01 eV. The oxide's band edges are its bulk's in the same functional, lined up by the potential at its inner atoms. A glass's lie in the tails of its bands. The cell is neutral, so any charge on the defect comes from the electrodes, whose Fermi level sets it. Every value is for this cell's 8.6 × 10¹³ defects per cm², with no correction to a lone defect. Inside the oxide that density favours smaller charges, lowers a positive defect's levels and raises a negative one's. No value has vibrations or temperature.", "known_errors": "Against 10 measured barriers for electrons, in stacks with stoichiometric interfaces, HSE06 was 1.34 eV off on average (42% of their size), mostly too low. That failed our check, as it did no better between like cases than predicting no change. Against 8 measured barriers for electrons, in stacks with oxidised interfaces, HSE06 was 0.80 eV off on average (25% of their size), mostly too low. That failed our check, as it did no better between like cases than predicting no change. A defect's shift of the barrier had the measured sign in 9 of 9 cases in HSE06, as a median over sites, though 7 of those medians were under 0.1 eV. No formation energy or size of a shift was checked. Where this model's barriers differ from a real gate's, a defect inside the oxide can take another charge there, and its energy differs by about its charge times that. In r²SCAN, doubling the cell's area (at one k-point) lowered the formation energies of charged defects inside the oxide by 0.07 to 0.21 eV in HfO₂ (four cases, averaging 3.5% of their mean size) and by 0.4 to 0.5 eV in SiO₂ (three, 23%). It moved two in amorphous Al₂O₃ by −0.1 and +0.7 eV, the second of which had rebuilt the small cell's glass, and two at an interface by up to 0.06 eV. A harder search, from other random starts, agreed within 0.02 eV in 22 of 23 sampled cases, and lowered one O vacancy in a glass by 1.4 eV (23%). Both used only PET-MAD. Further starts from another learned potential lowered 5 of 50 cases by over 0.1 eV, by a median of 0.4 eV (19%) and up to 4.8, and the method says whether this case had those. No search annealed, so a lower form can still be missed, above all in a glass.", "notes": ["In LAK, r²SCAN and PBEsol the oxide's inner atoms hold a little charge at the Fermi level, in the tails of the electrode's states or in states of their own."], "conventions": "A formation energy exchanges atoms with N₂ molecules and O₂ molecules. Edges and peaks count from the Fermi level, and the near atoms' places from the defect, with z rising through the oxide from interface 1 to 2. The barrier runs from the Fermi level to the oxide's conduction edge. The bands' shift fades towards a far electrode because the two are shorted. The barrier's shift follows that of the bands back to the nearer interface, and a positive one raises the electrode's effective work function. A peak is one in the density of Kohn–Sham states on the oxide's atoms near the defect, between −5 and +2.8 eV, and isn't a charge transition level. An orbital of both spins that lay wholly on those atoms would count as two states.", "the_site_in_the_clean_stack_in_r²SCAN": [{"atom": "O206", "bonds_angstrom": ["Ta 1.94", "Ta 2.02", "Ti 2.13"], "bader_charge": -1.28}], "formation_energy_eV": {"HSE06": 2.5, "LAK": 2.58, "r²SCAN": 2.58, "PBEsol": 2.64}, "electron_barrier_of_the_clean_interface_eV": {"HSE06": 0.53, "LAK": 0.4, "r²SCAN": 0.38, "PBEsol": 0.34}, "shift_of_that_barrier_eV": {"HSE06": 0.05, "LAK": 0.03, "r²SCAN": 0.03, "PBEsol": 0.02}, "agreement_of_the_functionals": {"formation_energy": "the same sign in all, with a spread of 0.14 eV, or 5% of its mean size", "shift_of_the_barrier": "within 0.02 eV of zero in some, with a spread of 0.03 eV"}, "relaxed_structure": {"r²SCAN": {"bonds_angstrom": {"N271": {"Ta228": 1.92, "Ta226": 1.93, "Ti118": 2.12}}, "broken_bonds_angstrom": {"O214–Ta228": 3.08}, "largest_move_of_a_host_atom_angstrom": {"within 5 Å": 0.53, "beyond": 0.15}, "near_atoms_angstrom": {"N271": [0.0, 0.0, 0.0], "Ta228": [-1.5, 0.43, 1.13], "Ta226": [1.87, 0.45, 0.14], "Ti118": [-0.1, -0.05, -2.12], "O192": [1.75, 0.26, 2.1], "O164": [-2.58, 1.25, -0.1], "N107": [2.05, 0.35, -1.99], "O229": [2.37, -1.66, 0.1], "O220": [-0.99, 2.05, 1.89], "O199": [1.73, 2.42, 0.02], "N108": [-0.45, 2.04, -2.14], "O214": [-1.84, -2.38, -0.11], "N113": [0.4, -2.11, -2.11], "N114": [-2.11, -0.46, -2.21], "O170": [-0.88, -0.45, 3.05], "O219": [0.46, -2.53, 2.41], "Ti110": [1.66, 2.44, -2.09]}}}, "other_minima_without_the_electronic_search": {"r²SCAN": [{"eV_higher": 0.84, "bonded_to": "two Ta and one Ti"}, {"eV_higher": 0.96, "bonded_to": "two Ta and one Ti"}]}, "electrons": {"HSE06": {"oxide_edges_nearest_the_defect_in_the_clean_stack_eV": {"valence": -4.25, "conduction": 0.53}, "those_edges_as_the_layer_of_defects_shifts_them_eV": {"valence": -4.23, "conduction": 0.56}, "peaks_that_it_adds_in_that_gap": [{"eV": -3.61, "state": "filled", "states_on_the_near_atoms": 1.2, "mostly_on": ["N271"]}], "bader_electrons_gained_by_the_electrode": -0.32, "bader_charges": {"N271": -1.56, "Ta228": 2.94, "Ta226": 2.84, "Ti118": 1.96}, "their_changes_from_the_clean_stack": {"Ta228": -0.13, "Ta226": -0.05, "Ti118": 0.02}, "spin_on_the_near_atoms_muB": 0.0, "shift_of_the_oxide's_bands_eV_by_distance_from_that_interface": {"5 Å": 0.03, "7 Å": 0.04, "9 Å": 0.02, "12 Å": 0.0, "14 Å": 0.01}}, "LAK": {"oxide_edges_nearest_the_defect_in_the_clean_stack_eV": {"valence": -3.52, "conduction": 0.4}, "those_edges_as_the_layer_of_defects_shifts_them_eV": {"valence": -3.5, "conduction": 0.41}, "peaks_that_it_adds_in_that_gap": [{"eV": -3.06, "state": "filled", "states_on_the_near_atoms": 1.2, "mostly_on": ["N271"]}], "bader_electrons_gained_by_the_electrode": -0.32, "bader_charges": {"N271": -1.58, "Ta228": 2.95, "Ta226": 2.88, "Ti118": 1.98}, "their_changes_from_the_clean_stack": {"Ta228": -0.13, "Ta226": -0.05, "Ti118": 0.02}, "spin_on_the_near_atoms_muB": 0.0, "shift_of_the_oxide's_bands_eV_by_distance_from_that_interface": {"5 Å": 0.02, "7 Å": 0.02, "9 Å": 0.01, "12 Å": -0.01, "14 Å": 0.0}}, "r²SCAN": {"oxide_edges_nearest_the_defect_in_the_clean_stack_eV": {"valence": -3.34, "conduction": 0.38}, "those_edges_as_the_layer_of_defects_shifts_them_eV": {"valence": -3.33, "conduction": 0.39}, "peaks_that_it_adds_in_that_gap": [{"eV": -2.92, "state": "filled", "states_on_the_near_atoms": 1.1, "mostly_on": ["N271"]}], "bader_electrons_gained_by_the_electrode": -0.3, "bader_charges": {"N271": -1.52, "Ta228": 2.87, "Ta226": 2.79, "Ti118": 1.91}, "their_changes_from_the_clean_stack": {"Ta228": -0.13, "Ta226": -0.05, "Ti118": 0.02}, "spin_on_the_near_atoms_muB": 0.0, "shift_of_the_oxide's_bands_eV_by_distance_from_that_interface": {"5 Å": 0.01, "7 Å": 0.02, "9 Å": 0.01, "12 Å": -0.01, "14 Å": 0.0}}, "PBEsol": {"oxide_edges_nearest_the_defect_in_the_clean_stack_eV": {"valence": -2.92, "conduction": 0.34}, "those_edges_as_the_layer_of_defects_shifts_them_eV": {"valence": -2.91, "conduction": 0.34}, "peaks_that_it_adds_in_that_gap": [{"eV": -2.62, "state": "filled", "states_on_the_near_atoms": 1.3, "mostly_on": ["N271"]}], "bader_electrons_gained_by_the_electrode": -0.27, "bader_charges": {"N271": -1.44, "Ta228": 2.73, "Ta226": 2.64, "Ti118": 1.81}, "their_changes_from_the_clean_stack": {"Ta228": -0.12, "Ta226": -0.05, "Ti118": 0.01}, "spin_on_the_near_atoms_muB": 0.0, "shift_of_the_oxide's_bands_eV_by_distance_from_that_interface": {"5 Å": 0.0, "7 Å": 0.01, "9 Å": 0.0, "12 Å": -0.01, "14 Å": 0.0}}}, "run_times": ["search of the defect's forms with the learned potential PET-MAD (270 atoms): 149 s on 16 vCPUs (AMD EPYC).", "relaxation with r²SCAN, 5 runs (270 atoms): 133 to 747 s each on 16 vCPUs (AMD EPYC, Intel Xeon).", "single point with r²SCAN, 4 runs (270 atoms): 274 to 2,012 s each on 32 vCPUs (AMD EPYC, AMD EPYC 9755, Intel Xeon).", "relaxations with a learned potential, and not DFT (270 atoms): 12 s on one shared H100.", "single point with HSE06 (270 atoms): 236 s on one H200.", "single point with HSE06 (270 atoms): 266 s on one H100.", "single point with LAK, 2 runs (270 atoms): 605 to 2,087 s each on 32 vCPUs (AMD EPYC, AMD EPYC 9755).", "single point with PBEsol, 2 runs (270 atoms): 385 to 664 s each on 32 vCPUs (AMD EPYC)."]}